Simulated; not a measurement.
{"formula": "Sc3Mg2In", "space_group": "P-3m1", "property": "dilute substitutional solute", "of": {"solute": "Mn"}, "method": {"name": "r²SCAN supercell, relaxed in a fixed cell and corrected for its strain", "program": "dft", "known_error": "In pure non-magnetic metals, plain r²SCAN missed 22 measured heats of solution by 0.13 eV on average and up to 0.5, 32 changes of volume by 0.6 Å³ and up to 3.8, with transition metals' the worst, and 18 bindings with a vacancy by 0.07 eV and up to 0.2, and all three heats at saturation were 0.3 to 0.7 eV too high; no compound was checked; no magnet was checked in this functional."}, "notes": ["One atom of Mn took the place of one of In or Mg or Sc in an antiferromagnetic supercell of 48 atoms that repeats every 10.0 Å, and the atoms were relaxed in the fixed cell. Each of four unlike sites was calculated.", "An element's sites are numbered in the order in which the structure lists them."], "caution": "The crystal's structure or ground state is in some doubt; see the notes after the results.", "structure": {"cell": {"a": 5.041, "c": 6.185}, "sites": [["Sc", "1a", 0, 0, 0], ["Sc", "2d", "1/3", "2/3", 0.3343], ["Mg", "2d", "1/3", "2/3", 0.8443], ["In", "1b", 0, 0, 0.5]], "relaxed_in": "r²SCAN", "starting_structure": "a guess, made by putting other elements into another crystal's structure, and relaxing or resizing it with learned potentials"}, "values": {"heat_of_solution_from_its_element_eV": null, "heat_of_solution_at_saturation_eV": null, "change_of_volume_Å3_per_solute_atom": null}, "ground_state": {"method": "r²SCAN", "program": "dft", "energy_above_hull_meV_per_atom": 6, "magnetic_order": "antiferromagnetic", "kind_of_order_is_decided_in_this_method": false}, "notes_on_the_results": {"notes": ["With the Mn on Mg, a check fails. It changes the moments of atoms over 5.0 Å away by up to 0.3 μB, so the supercell has left the crystal's magnetic state. With the Mn on Sc1, a check fails. It changes the moments of atoms over 5.0 Å away by up to 0.4 μB, so the supercell has left the crystal's magnetic state. So the numbers below are only as calculated, and none counts as a value.", "Its heat of solution on In is 0.05 eV, counted from antiferromagnetic δ-Mn (space group Im-3m, lower in r²SCAN than its usual form). That is for the growth of the host that favours the solute most, with a chemical potential, counted from the element at 0 K, of −1.24 eV for In, in equilibrium with solid Sc₃In from the Materials Project and solid Sc₂In from the Materials Project. The heat would be 0.13 eV on Mg, 0.61 eV on Sc1 and 0.67 eV on Sc2, in the growth that favours each. At saturation the heat on In is 0.21 eV, with chemical potentials, counted from the elements at 0 K, of −0.16 eV for Mn and −1.24 eV for In, in equilibrium with solid Sc₃In from the Materials Project, solid Sc₂In from the Materials Project and solid ScMn₂ (structure by analogy). That heat depends on how stable solid ScMn₂ really is, for which only a predicted structure was used. The higher the heat at saturation, the less dissolves.", "With the Mn on In, relaxing moves the nearest atoms: 8 Sc by 0.09 Å inwards on average; 6 Mg by 0.01 Å inwards. The Mn ends 0.03 Å off the site, and as nearest neighbours has 8 Sc at 2.99 to 3.04 Å and 6 Mg at 3.56 to 3.67 Å. By the cell's stress and the host's bulk modulus, each atom of Mn would shrink the crystal by 4.4 Å³, or 20% of a mean atom's volume. The Mn has a moment of 4.08 μB. A real solute's may fluctuate or be screened, which this calculation can't show, and its size and heat depend on it. The cell has a net moment of 1.03 μB, along the solute's.", "On Sc2 the Mn would change the volume by −7.0 Å³, has a moment of 4.30 μB, and has 5 Mg at 2.96 to 3.08 Å, 3 In at 3.01 Å and 6 Sc at 3.52 to 3.63 Å.", "No site between the atoms was calculated. Each cell was relaxed again after the Mn had been pushed 0.3 Å off its place, so that no symmetry could hold it. That gained no more than 0.02 eV. A lower form may still have been missed. Zero-point motion and the entropy of vibrations are left out.", "The remaining notes are on the crystal's structure and ground state.", "Learned potentials relaxed some other structures of this formula and put them higher, and DFT didn't calculate them, so one may still be lower.", "The magnetic order is undecided, since the lowest states are too close to rank with confidence. DFT often gives a metal weak moments that the real one lacks, so this one's may not be real.", "In its magnetic order, a distortion strains the crystal by up to 1.1%, which is averaged out in the structure that is given."]}, "run_times": {"this_property": ["Choice of a supercell: 2 s on 16 vCPUs (AMD EPYC).", "r²SCAN single point, 15 runs (spin-polarised): from 29 s (12 atoms, 576 k-points) to 16 min (48 atoms, 144 k-points) on 16 vCPUs (Intel Xeon), summing to 71 min.", "r²SCAN relaxation in a fixed cell, 13 runs (48 atoms, 18 k-points, spin-polarised): from 2.0 min to 8.1 min (both of those: 5 steps) on 16 vCPUs (Intel Xeon), summing to 47 min.", "Together these used 32 vCPU-hours.", "Its runs, timed or not, include those on the perfect crystal, but not any shared ones behind its elements' energies and its competing phases."]}}